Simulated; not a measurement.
{"material": "amorphous SiO₂", "defect": "P in place of Si", "method": "These results are calculated by density functional theory, in the hybrid HSE06 unless a key names another functional. The film is modelled by 6 periodic cells, with no surface, which were chosen from 12 for a low energy, a wide gap and few dangling bonds. First the learned potential PET-MAD-S 1.6 quenched them from the melt at about 80 K/ps, with springs to keep hot anions from pairing. r²SCAN then aged each by keeping whichever of over 100 local disturbances lowered it, and r²SCAN+rVV10 relaxed it to zero stress. Plain r²SCAN then relaxed its atoms once more. Each site is a random Si atom of a cell. The film only relaxes about the defect, and isn't melted or annealed with it, so an impurity that was there during growth may be bonded otherwise. Our plane-wave PAW DFT code relaxed each charge at fixed volume and spin, first in r²SCAN (500 eV) from distorted starts and from the neighbouring charges' structures, and then in HSE06 (450 eV) from the best of those, at the k-point (¼, ¼, ¼), with Γ too for the band edges. Spin–orbit coupling and zero-point motion are left out. Charged cells have Kumagai and Oba's correction, and vertical levels that of Gake et al., both in our own code, with the film's dielectric constants from perturbation theory in r²SCAN, at Γ in one to three of its cells.", "known_error": "In our tests, mostly on vacancies, H and main-group guests in oxides and nitrides, a site's thermodynamic level in HSE06 moved by 0.05 eV in VASP at the same structures (root mean square), by 0.2 in a cell four times as large, and by 0.2 with 60% more starts, which moved a mean of six sites by 0.1. Most hardly moved, and a few by 1 eV or more. Those starts moved HSE06's vertical levels by 0.4 eV, and formation energies in both HSE06 and r²SCAN by 0.2, apart from two sites in Si₃N₄. Where we compared them, HSE06's gaps of such cells lay from about 1.5 eV under measured ones (SiO₂ and AlN) to about 1 over (Nb₂O₅), so whether a level near an edge is in a real film's gap isn't settled.", "check_against_measurements": "In HSE06, eleven vertical levels in amorphous oxides were 0.9 eV from measured absorption, photoemission and detrapping energies (root mean square), which misses our bar of 0.6, though an absorption also has the attraction that these leave out. The error in a change was 1.2 eV, against 2.1 for predicting none. HSE06's thermodynamic levels in two silicate glasses failed against redox potentials in melts: under 80% of pairs were in order, and changes were worse than predicting none. A melt compensates each charge and these cells don't, and the errors follow the defect's charge, by about 1 eV for each unit.", "warnings": ["Some of these results are doubtful; see the notes after them."], "definitions": "A level is the Fermi level at which two relaxed charges are equal in energy, whatever barrier lies between them. A vertical level keeps the atoms of its first charge, and has no attraction between electron and hole. Each method's edges are its own highest filled and lowest empty levels of the same cell with nothing added. They can be tail states, and they and the film's own traps can lie on the miscoordinated atoms that a fast quench leaves. U is the level at which a charge gains an electron less that at which it loses one. It is given only at sites where every carrier is on or beside the defect, and the spin on the P changes in both steps with no bond between anions made or broken, so its mean needn't be the difference of the mean levels. A carrier counts as spread if under about half of it lies in a sphere of 15 atoms' volume. So small a cell can't hold a shallow, hydrogen-like state. A state with no unpaired electron is spin-restricted. Each method has its own state of each charge, which is the lowest that it found, except that one with a spread carrier has to be 0.7 eV lower to count, and one with a carrier trapped elsewhere 0.5 eV. Charges that weren't tried can be lower, as the film itself can trap further carriers. A bond is any contact within 0.45 Å of the covalent radii's sum that no third atom bridges at over 80°. Formation energies have the Fermi level at the method's own valence edge, and exchange atoms with black P and Si. They leave out what the glass itself gained, where undoing the defect shows a gain. If the P held all the change, its formal valence would be the charge plus 4. An atom's spin or share is that in its Voronoi cell.", "charges_tried": ["+1", "0", "−1"], "site": "4 of 6", "place_angstrom": [1.83, 7.72, 5.65], "bonds_of_the_Si_that_was_there_in_r2scan": "O at 1.61, O at 1.61, O at 1.62, O at 1.62 Å", "the_host_cells_atoms_by_number_of_bonds_in_r2scan": {"O": {"2": 72}, "Si": {"4": 36}}, "structure_before_relaxing_made_from_the_r2scan_host": {"lattice_angstrom": [[11.41, 0.223, 0.147], [0.223, 12.046, -0.093], [0.147, -0.094, 12.041]], "positions_angstrom": {"O1": [6.45, 6.72, 9.76], "O2": [2.23, 5.91, 9.3], "O3": [4.02, 2.93, 5.45], "O4": [10.4, 8.56, 7.47], "O5": [5.74, 7.65, 3.22], "O6": [7.11, 5.96, 4.76], "O7": [0.32, 7.21, 5.34], "O8": [8.82, 6.35, 10.98], "O9": [1.37, 2.46, 5.57], "O10": [2.19, 7.84, 0.59], "O11": [10.82, 7.59, 9.81], "O12": [8.54, 3.82, 3.38], "O13": [9.56, 9.75, 0.67], "O14": [0.62, 6.13, 2.06], "O15": [2.11, 3.49, 10.1], "O16": [2.99, 0.72, 0.73], "O17": [9.32, 1.79, 11.4], "O18": [7.53, 3.39, 10.34], "O19": [2.1, 5.39, -0.1], "O20": [8.38, 8.29, 9.2], "O21": [4.98, 0.57, 4.84], "O22": [0.73, 9.84, 1.33], "O23": [10.17, 10.09, 9.67], "O24": [11.16, 5.97, 7.54], "O25": [3.62, 11.52, 2.97], "O26": [10.0, 3.88, 6.52], "O27": [7.49, 8.54, 4.92], "O28": [10.43, 8.42, 2.69], "O29": [8.2, 3.86, 0.78], "O30": [3.13, 5.92, 2.19], "O31": [2.86, -0.24, 10.22], "O32": [2.95, 11.1, 7.57], "O33": [11.42, 5.29, 10.76], "O34": [10.65, 7.32, 0.34], "O35": [8.27, 2.16, 5.46], "O36": [7.47, 8.48, 11.68], "O37": [3.11, 10.21, 0.08], "O38": [9.35, 5.94, 2.15], "O39": [6.85, 1.59, 12.06], "O40": [8.44, 2.44, 8.03], "O41": [0.8, 11.22, 8.96], "O42": [5.89, 10.27, 3.75], "O43": [2.76, 7.3, 4.4], "O44": [5.35, 11.64, 11.32], "O45": [9.19, 6.81, 5.99], "O46": [11.1, 11.71, 11.49], "O47": [2.26, 4.69, 4.49], "O48": [6.73, 4.58, 8.16], "O49": [2.59, 4.38, 7.09], "O50": [1.54, 11.88, 5.49], "O51": [7.61, 9.15, 2.22], "O52": [5.39, 0.44, 1.81], "O53": [3.8, 2.08, 2.99], "O54": [6.28, 2.6, 3.87], "O55": [11.81, 1.99, 10.95], "O56": [10.29, 11.2, 2.79], "O57": [11.46, 3.49, 8.66], "O58": [3.84, 10.42, 5.31], "O59": [6.74, 5.4, 2.25], "O60": [1.11, 9.35, 10.81], "O61": [11.14, 1.33, 4.03], "O62": [2.44, 7.03, 6.97], "O63": [10.72, 1.42, 1.46], "O64": [1.68, 9.3, 5.96], "O65": [4.7, 5.42, 4.09], "O66": [1.8, 1.4, 8.53], "O67": [9.22, 4.8, 8.84], "O68": [4.54, 5.96, 8.07], "O69": [8.6, 1.27, 3.06], "O70": [7.46, 11.13, 0.4], "O71": [6.77, 7.05, 7.12], "O72": [10.57, 1.37, 6.57], "Si73": [7.89, 2.45, 3.93], "Si74": [8.23, 4.77, 2.11], "Si75": [3.82, 0.72, 2.11], "Si76": [6.12, 0.23, 0.39], "Si77": [1.97, 6.35, 1.17], "Si78": [8.0, 2.65, 11.69], "Si79": [2.95, 5.78, 7.85], "Si80": [3.76, 11.54, 11.54], "Si81": [0.41, 1.15, 5.37], "Si82": [2.25, 11.88, 8.77], "Si83": [7.95, 3.77, 8.85], "Si84": [2.46, 10.69, 6.08], "Si85": [10.61, 7.2, 6.61], "Si86": [1.05, 2.46, 9.49], "Si87": [10.56, 6.99, 1.92], "Si88": [4.66, 11.19, 4.19], "Si89": [10.52, 4.55, 7.9], "Si90": [2.54, 3.59, 5.66], "Si91": [7.95, 9.63, 0.71], "Si92": [9.93, 8.66, 9.0], "Si93": [10.43, 6.55, 10.97], "Si94": [10.15, 0.79, 2.86], "Si95": [11.5, 10.68, 10.33], "Si96": [10.6, 9.87, 1.92], "Si97": [6.05, 6.09, 3.54], "Si98": [10.74, 1.23, 11.89], "Si99": [1.75, 9.32, 0.18], "Si100": [3.17, 5.84, 3.8], "Si101": [6.7, 8.92, 3.54], "Si102": [7.73, 7.46, 10.43], "Si103": [1.66, 4.98, 10.49], "Si104": [4.8, 2.09, 4.31], "Si105": [9.32, 2.41, 6.65], "Si106": [7.63, 7.13, 5.74], "Si107": [6.13, 6.09, 8.27], "P108": [1.83, 7.72, 5.65]}}, "gap_in_hse06_ev": 7.47, "gap_in_r2scan_ev": 6.37, "levels": [{"charges": "+1/0", "above_valence_edge_in_hse06_ev": 5.84, "below_conduction_edge_in_hse06_ev": 1.63, "above_valence_edge_in_r2scan_ev": 4.87}, {"charges": "0/−1", "above_valence_edge_in_hse06_ev": 5.55, "below_conduction_edge_in_hse06_ev": 1.92, "above_valence_edge_in_r2scan_ev": 4.71}, {"charges": "+1/−1", "above_valence_edge_in_hse06_ev": 5.69, "below_conduction_edge_in_hse06_ev": 1.78, "above_valence_edge_in_r2scan_ev": 4.79}], "vertical_levels": [{"from_charge": "0", "to_charge": "+1", "above_valence_edge_in_hse06_ev": 2.3, "below_conduction_edge_in_hse06_ev": 5.17}, {"from_charge": "0", "to_charge": "−1", "above_valence_edge_in_hse06_ev": 7.7, "below_conduction_edge_in_hse06_ev": -0.23, "notes_on_hse06": ["Here it lies within the conduction band."]}, {"from_charge": "−1", "to_charge": "0", "above_valence_edge_in_hse06_ev": 3.3, "below_conduction_edge_in_hse06_ev": 4.17}], "u_by_charge_in_hse06_ev": {"0": -0.29}, "states_in_hse06": [{"charge": "+1", "unpaired_electrons": 0, "lowest_of_the_charges_tried_at_fermi_levels": "below 5.69 eV", "formation_energy_in_r2scan_ev": -0.06, "correction_included_in_hse06_ev": 0.43, "bonds_of_the_added_P": "O at 1.52, O at 1.52, O at 1.53, O at 1.53 Å", "unpaired_electrons_tried_in_either_method": [0], "starts": {"HSE06": 1, "r²SCAN": 7}, "largest_force_ev_per_angstrom": 0.04}, {"charge": "0", "unpaired_electrons": 1, "carriers": "on or beside the defect", "formation_energy_in_r2scan_ev": 4.81, "bonds_of_the_added_P": "O at 1.58, O at 1.60, O at 1.65, O at 1.71 Å", "atoms_with_most_spin": [{"atom": "P108", "spin": 0.54}, {"atom": "O64", "spin": 0.2, "from_the_added_atom_angstrom": 1.7, "bonds": "Si at 1.62, P at 1.71 Å"}, {"atom": "O43", "spin": 0.13, "from_the_added_atom_angstrom": 1.6, "bonds": "Si at 1.61, P at 1.65 Å"}], "unpaired_electrons_tried_in_either_method": [1], "starts": {"HSE06": 1, "r²SCAN": 9}, "largest_force_ev_per_angstrom": 0.026, "relaxed_positions_of_atoms_that_moved_over_0.15_angstrom": {"O2": [2.25, 5.95, 9.15], "O7": [0.44, 7.4, 5.38], "O17": [9.26, 1.63, 11.46], "O19": [2.14, 5.54, -0.25], "O20": [8.33, 8.45, 9.24], "O21": [4.91, 0.44, 4.89], "O30": [3.13, 5.79, 2.11], "O32": [3.08, 11.31, 7.56], "O41": [0.93, 11.15, 8.93], "O42": [5.73, 10.16, 3.77], "O43": [2.65, 7.0, 4.38], "O45": [9.28, 6.88, 5.8], "O46": [11.26, 11.73, 11.45], "O47": [2.31, 4.41, 4.33], "O50": [1.42, 11.77, 5.56], "O55": [11.7, 2.12, 10.98], "O58": [3.65, 10.32, 5.29], "O62": [2.5, 7.07, 6.82], "O64": [1.61, 9.29, 6.51], "O68": [4.58, 6.03, 7.94], "O71": [6.92, 6.99, 7.1], "Si84": [2.39, 10.67, 6.23], "Si88": [4.52, 11.1, 4.22], "Si100": [3.16, 5.63, 3.71], "P108": [1.95, 7.89, 5.58]}}, {"charge": "−1", "unpaired_electrons": 0, "carriers": "on or beside the defect", "lowest_of_the_charges_tried_at_fermi_levels": "above 5.69 eV", "formation_energy_in_r2scan_ev": 9.52, "correction_included_in_hse06_ev": 0.39, "bonds_of_the_added_P": "O at 1.64, O at 1.65, O at 1.68 Å", "unpaired_electrons_tried_in_either_method": [0, 2], "starts": {"HSE06": 1, "r²SCAN": 16}, "largest_force_ev_per_angstrom": 0.023, "relaxed_positions_of_atoms_that_moved_over_0.15_angstrom": {"O1": [6.41, 6.86, 9.67], "O2": [2.16, 6.0, 8.94], "O3": [4.08, 2.78, 5.55], "O4": [10.18, 8.58, 7.35], "O8": [8.76, 6.46, 10.84], "O9": [1.4, 2.31, 5.64], "O10": [2.29, 7.95, 0.77], "O11": [10.75, 7.74, 9.73], "O14": [0.63, 6.06, 1.82], "O15": [2.04, 3.66, 10.09], "O17": [9.27, 1.64, 11.47], "O19": [2.15, 5.79, -0.46], "O20": [8.32, 8.55, 9.24], "O21": [4.95, 0.39, 4.94], "O23": [10.28, 10.23, 9.52], "O30": [3.11, 5.58, 1.92], "O31": [2.93, 0.05, 10.3], "O32": [3.16, 11.45, 7.6], "O33": [11.41, 5.47, 10.6], "O41": [0.99, 11.3, 9.02], "O42": [5.69, 10.11, 3.86], "O43": [2.46, 6.84, 4.05], "O45": [9.27, 6.79, 5.77], "O47": [2.33, 4.24, 4.22], "O49": [2.6, 4.4, 6.89], "O50": [1.45, 11.73, 5.61], "O53": [3.85, 1.97, 3.11], "O54": [6.3, 2.43, 3.94], "O55": [11.73, 2.13, 11.03], "O58": [3.65, 10.3, 5.45], "O62": [2.61, 6.99, 6.48], "O64": [1.57, 9.36, 6.91], "O65": [4.68, 5.26, 3.9], "O66": [1.76, 1.57, 8.61], "O68": [4.55, 6.02, 7.91], "O71": [6.92, 6.97, 7.09], "Si75": [3.83, 0.62, 2.23], "Si77": [2.03, 6.37, 1.03], "Si79": [2.97, 5.85, 7.54], "Si81": [0.41, 1.02, 5.45], "Si82": [2.36, 12.09, 8.82], "Si84": [2.36, 10.6, 6.42], "Si86": [0.97, 2.59, 9.55], "Si88": [4.49, 11.05, 4.34], "Si90": [2.58, 3.41, 5.59], "Si92": [9.88, 8.81, 8.91], "Si93": [10.37, 6.68, 10.86], "Si100": [3.11, 5.48, 3.54], "Si102": [7.67, 7.6, 10.37], "Si103": [1.63, 5.2, 10.24], "Si104": [4.84, 1.92, 4.42], "P108": [1.95, 7.88, 5.27]}}], "notes_on_the_results": {"warnings": ["HSE06 often shares a hole between two O in silica, as at five of our six sites of Al there, where spin resonance finds it on one."]}}